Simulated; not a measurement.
{"material": "amorphous Si₇₂Ti₁₆Al₁₂ oxide", "family": "silicate glasses and oxynitrides", "design": {"base": "Si", "second": "Al", "second_percent": 12, "third": "Ti", "third_percent": 16, "fourth": null, "fourth_percent": 0, "nitrogen": 0}, "nominal_atomic_percent": {"Al": 4.08, "O": 65.99, "Si": 24.49, "Ti": 5.44}, "method": "One cell of this glass, which learned potentials quenched from the melt and DFT then relaxed. One cell's values scatter about the glass's. Springs kept the hot anions from pairing. So fast a quench leaves more disorder than a real glass has, and the composition may really crystallise or unmix. VASP then calculated the cells in r²SCAN+rVV10 at one k-point, without spin. A learned potential proposes how the ions follow a strain or a field, and directions in which it slides are pinned. That can leave one cell's modulus a fifth too high. The moduli are Voigt's averages, an upper bound. Neighbours are counted within 1.32 times the cation's usual distance to its three nearest anions, and their means are over the cations. The mean bond length averages each kind of bond's median. The formation energy is from the elements' crystals and molecules, with no correction. The electrons' responses are plain r²SCAN's. The spectrum is of independent electrons on a finer mesh, with the empty bands raised by HSE06's shift. Tauc's line is fitted where α is 30,000 to 200,000 per cm, and no gap is given where it ends well below the cells' lowest transitions. The index is at 633 nm, from ε∞ in a finite field, with that spectrum's dispersion.", "check_against_measurements": {"summary": "Against measurements on dense films and bulk glasses of oxides and oxynitrides, this method's mean error, and its root-mean-square error in a change, were: density 1% low and 5% (45 cases); Young's modulus 18% low and 21% (29 cases); index 1% high and 3% (34 cases); dielectric constant κ 3% low and 37% (76 cases); Tauc gap 13% low and 23% (31 cases, and 1 with no value). Over amorphous materials of all sorts, they were 1% high and 2% for 50 bond lengths, and 1% high and 13% for 53 coordination numbers. No formation energy or thermal conductivity was compared.", "properties": {"density": {"bar": "met", "least_change_taken_as_resolved": "12%"}, "Young's modulus": {"bar": "missed, with an error in a change of 21% (23% among films), against a bar of 11% and 64% for predicting no change", "least_change_taken_as_resolved": "26%"}, "refractive index": {"bar": "missed, with an error in a change of 4.1% among films, against a bar of 3.5% and 19% for predicting no change", "least_change_taken_as_resolved": "7%"}, "dielectric constant κ": {"bar": "missed, with an error in a change of 37% (45% among films), against a bar of 15% and 90% for predicting no change", "least_change_taken_as_resolved": "57%"}, "Tauc gap": {"bar": "missed, with an error in a change of 23%, against a bar of 9% and 39% for predicting no change", "least_change_taken_as_resolved": "26%"}, "mean bond length": {"bar": "missed, with an error in a change of 2.7% among films, against a bar of 2% and 22% for predicting no change", "least_change_taken_as_resolved": "4%"}, "mean coordination number": {"bar": "missed, with an error in a change of 13% (15% among films), against a bar of 10% and 69% for predicting no change", "least_change_taken_as_resolved": "17%"}}}, "atoms_in_the_cell": {"Al": 4, "O": 66, "Si": 24, "Ti": 6}, "density_g_per_cm3": 2.422, "mean_coordination": 4.059, "mean_bond_length_angstrom": 1.678, "formation_energy_ev_per_atom": -3.012, "failures": ["It gave no elastic constants. They came out unstable, which this method's noise can cause."], "structure_from_the_learned_potential": {"cubic_cell_side_angstrom": 11.331, "positions_angstrom": {"Al": [[8.872, 1.49, 1.883], [1.18, 4.152, 2.104], [3.875, 0.628, 0.596], [6.189, 2.162, 10.483]], "O": [[10.41, 7.644, 0.792], [4.867, 8.446, 2.834], [4.733, 1.867, 6.997], [7.573, 2.026, 2.907], [3.721, 10.663, 3.866], [9.696, 6.847, 3.103], [3.94, 0.261, 9.016], [5.268, 3.809, 5.159], [6.18, 7.248, 9.961], [9.63, 11.227, 9.416], [10.951, 8.551, 9.768], [4.435, 5.469, 10.675], [0.564, 3.179, 3.642], [1.357, 10.778, 8.736], [8.94, 1.588, 7.508], [5.591, 0.715, 0.137], [6.327, 10.415, 3.908], [4.114, 7.812, 0.301], [4.769, 2.718, 9.363], [0.112, 5.405, 1.781], [3.58, 9.803, 7.309], [10.53, 6.244, 8.634], [8.262, 0.523, 5.208], [1.598, 8.311, 0.371], [3.345, 1.842, 4.803], [8.808, 4.526, 7.085], [2.755, 4.555, 8.473], [11.294, 10.276, 0.197], [3.835, 1.521, 2.274], [7.078, 3.461, 11.231], [8.219, 10.441, 7.531], [8.572, 6.592, 5.45], [7.24, 7.586, 3.36], [2.431, 1.13, 11.122], [6.009, 8.633, 7.797], [3.487, 10.289, 0.873], [7.068, 9.757, 9.956], [8.085, 4.207, 4.508], [4.279, 2.988, 0.332], [9.013, 8.987, 4.736], [2.388, 2.125, 8.112], [9.414, 2.878, 1.012], [1.466, 3.66, 6.098], [10.518, 11.154, 6.174], [0.055, 1.648, 10.352], [6.745, 9.226, 1.273], [10.283, 1.027, 2.838], [1.538, 0.683, 3.32], [8.887, 5.427, 0.932], [10.415, 8.492, 7.254], [7.214, 1.111, 9.43], [0.186, 3.615, 8.27], [4.861, 8.77, 5.386], [5.514, 3.762, 2.529], [5.925, 10.882, 6.407], [10.585, 4.889, 5.217], [8.33, 0.184, 0.835], [9.237, 4.13, 10.019], [10.44, 2.313, 5.508], [1.815, 3.741, 10.893], [8.436, 7.829, 8.823], [2.876, 4.115, 2.333], [5.937, 1.532, 4.757], [6.102, 6.63, 1.208], [0.823, 2.455, 1.44], [3.151, 9.217, 9.793]], "Si": [[8.649, 7.531, 4.125], [0.366, 1.668, 2.845], [1.293, 2.228, 11.168], [4.916, 9.557, 3.977], [5.102, 9.514, 6.803], [4.712, 2.385, 5.502], [8.968, 5.039, 5.564], [0.112, 3.539, 5.216], [6.944, 8.39, 9.111], [3.056, 8.976, 0.062], [6.262, 7.946, 2.145], [8.596, 3.967, 0.182], [6.7, 0.119, 5.094], [3.938, 1.718, 8.357], [0.056, 8.652, 0.015], [9.542, 1.116, 6.081], [2.914, 10.345, 8.691], [4.152, 3.252, 1.907], [10.05, 7.774, 8.661], [5.24, 6.784, 11.171], [10.094, 6.28, 1.635], [1.698, 3.564, 7.732], [3.122, 0.789, 3.607], [8.366, 0.432, 8.543]], "Ti": [[6.696, 3.243, 3.83], [6.957, 10.664, 0.203], [9.974, 4.545, 8.491], [9.455, 9.702, 6.364], [3.518, 4.079, 10.145], [11.312, 11.196, 9.94]]}}, "structure_relaxed_by_dft": {"cubic_cell_side_angstrom": 11.337, "positions_angstrom": {"Al": [[8.861, 1.479, 1.884], [1.166, 4.158, 2.104], [3.886, 0.659, 0.577], [6.211, 2.157, 10.458]], "O": [[10.409, 7.67, 0.81], [4.862, 8.462, 2.831], [4.734, 1.89, 7.002], [7.536, 1.973, 2.889], [3.722, 10.681, 3.877], [9.683, 6.835, 3.106], [3.945, 0.276, 9.044], [5.305, 3.812, 5.141], [6.185, 7.282, 9.992], [9.634, 11.215, 9.426], [10.966, 8.54, 9.789], [4.477, 5.448, 10.696], [0.558, 3.197, 3.641], [1.364, 10.789, 8.753], [8.993, 1.579, 7.512], [5.606, 0.726, 0.113], [6.333, 10.427, 3.899], [4.096, 7.796, 0.309], [4.775, 2.723, 9.374], [0.097, 5.405, 1.761], [3.601, 9.827, 7.327], [10.505, 6.224, 8.661], [8.272, 0.554, 5.207], [1.598, 8.362, 0.393], [3.358, 1.859, 4.8], [8.781, 4.511, 7.095], [2.772, 4.54, 8.483], [11.282, 10.305, 0.196], [3.839, 1.519, 2.274], [7.075, 3.458, 11.229], [8.253, 10.442, 7.513], [8.547, 6.571, 5.444], [7.228, 7.596, 3.373], [2.394, 1.108, 11.146], [6.028, 8.647, 7.805], [3.534, 10.311, 0.875], [7.069, 9.804, 9.948], [8.117, 4.16, 4.494], [4.244, 2.945, 0.325], [9.013, 8.984, 4.731], [2.385, 2.118, 8.12], [9.4, 2.889, 1.045], [1.482, 3.66, 6.102], [10.537, 11.138, 6.155], [0.034, 1.674, 10.347], [6.747, 9.222, 1.265], [10.273, 1.034, 2.844], [1.534, 0.709, 3.325], [8.885, 5.442, 0.914], [10.431, 8.467, 7.263], [7.221, 1.137, 9.385], [0.183, 3.618, 8.264], [4.875, 8.785, 5.39], [5.508, 3.756, 2.507], [5.943, 10.895, 6.404], [10.581, 4.881, 5.245], [8.344, 0.192, 0.804], [9.24, 4.098, 10.032], [10.483, 2.294, 5.503], [1.816, 3.739, 10.89], [8.449, 7.855, 8.86], [2.861, 4.102, 2.327], [5.941, 1.533, 4.756], [6.1, 6.63, 1.224], [0.806, 2.462, 1.441], [3.17, 9.237, 9.814]], "Si": [[8.641, 7.524, 4.13], [0.351, 1.683, 2.849], [1.277, 2.233, 11.177], [4.918, 9.57, 3.98], [5.117, 9.526, 6.809], [4.729, 2.394, 5.502], [8.956, 5.017, 5.57], [0.122, 3.543, 5.224], [6.951, 8.415, 9.129], [3.07, 8.996, 0.079], [6.257, 7.953, 2.152], [8.592, 3.969, 0.19], [6.716, 0.126, 5.085], [3.942, 1.726, 8.365], [0.052, 8.677, 0.03], [9.57, 1.105, 6.074], [2.923, 10.358, 8.708], [4.138, 3.241, 1.903], [10.061, 7.769, 8.681], [5.243, 6.789, 11.19], [10.09, 6.29, 1.63], [1.699, 3.562, 7.739], [3.122, 0.799, 3.611], [8.387, 0.426, 8.536]], "Ti": [[6.7, 3.233, 3.803], [6.954, 10.671, 0.212], [9.96, 4.524, 8.498], [9.484, 9.681, 6.363], [3.527, 4.079, 10.156], [11.322, 11.227, 9.95]]}}, "run_times": ["melt and quench on the learned potential PET-MAD-S 1.6 (with VASP's single points, to correct its pressure), 6 runs (97 to 100 atoms): 7,758 to 8,314 s each on 4 vCPUs (AMD EPYC).", "r²SCAN+rVV10 relaxation in VASP, 6 runs (97 to 100 atoms): 368 to 2,420 s each on 16 vCPUs (AMD EPYC, Intel Xeon).", "r²SCAN response to a field in VASP, 4 runs (97 to 100 atoms): 1,287 to 2,183 s each on 16 vCPUs (AMD EPYC).", "r²SCAN+rVV10 force constants in VASP, 4 runs (97 to 100 atoms): 740 to 1,222 s each on 16 vCPUs (AMD EPYC, Intel Xeon).", "r²SCAN+rVV10 elastic constants in VASP, 4 runs (97 to 100 atoms): 737 to 1,630 s each on 16 vCPUs (AMD EPYC, Intel Xeon).", "HSE06 levels in VASP, 4 runs (97 to 100 atoms): 97 to 184 s each on 16 vCPUs (AMD EPYC).", "r²SCAN optical spectrum in VASP, 4 runs (97 to 100 atoms): 381 to 937 s each on 16 vCPUs (AMD EPYC, Intel Xeon).", "r²SCAN response to a field in VASP (again, by damped steps, as the Born charges had missed their sum rule), 3 runs (100 atoms): 1,617 to 2,883 s each on 16 vCPUs (AMD EPYC, Intel Xeon).", "r²SCAN+rVV10 elastic constants in VASP, with no result, 2 runs: 1,397 to 1,668 s each on 16 vCPUs (AMD EPYC)."]}